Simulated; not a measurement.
{"material": "amorphous Al₇₈Hf₂₂ oxide", "family": "amorphous high-κ oxides", "design": {"base": "Al", "second": "Hf", "second_percent": 22, "third": null, "third_percent": 0, "fourth": null, "fourth_percent": 0, "nitrogen": 0}, "nominal_atomic_percent": {"Al": 29.89, "Hf": 8.43, "O": 61.69}, "method": "The learned potential PET-MAD-S 1.6 cooled 6 melts of about 100 atoms (starting temperature 3700 to 4200 K) at 81 to 93 K/ps, with its pressure corrected to DFT's, to 45% of their starting temperature, and then to 300 K in a few ps. r²SCAN+rVV10 then relaxed each glass's atoms and volume at 0 K. Springs kept the hot anions from pairing. So fast a quench leaves more disorder than a real glass has, and the composition may really crystallise or unmix. VASP then calculated the cells in r²SCAN+rVV10 at one k-point, without spin. A cell counts as relaxed if no force is over 0.15 eV/Å. A learned potential proposes how the ions follow a strain or a field, and directions in which it slides are pinned. That can leave one cell's modulus a fifth too high. The moduli are Voigt's averages, an upper bound. Neighbours are counted within 1.32 times the cation's usual distance to its three nearest anions, and their means are over the cations. The mean bond length averages each kind of bond's median. The formation energy is from the elements' crystals and molecules, whose runs had their own cutoff and k-meshes, with no correction. The electrons' responses are plain r²SCAN's. The spectrum is of independent electrons on a finer mesh, with the empty bands raised by HSE06's shift. Tauc's line is fitted where α is 30,000 to 200,000 per cm, and no gap is given where it ends well below the cells' lowest transitions. The index is at 633 nm, from ε∞ in a finite field, with that spectrum's dispersion.", "check_against_measurements": {"summary": "Against measurements on dense films and bulk glasses of oxides and oxynitrides, this method's mean error, and its root-mean-square error in a change, were: density 1% low and 5% (45 cases); Young's modulus 18% low and 21% (29 cases); index 1% high and 3% (34 cases); dielectric constant κ 3% low and 37% (76 cases); Tauc gap 13% low and 23% (31 cases, and 1 with no value). Over amorphous materials of all sorts, they were 1% high and 2% for 50 bond lengths, and 1% high and 13% for 53 coordination numbers. No formation energy or thermal conductivity was compared.", "properties": {"density": {"bar": "met", "least_change_taken_as_resolved": "12%"}, "Young's modulus": {"bar": "missed, with an error in a change of 21% (23% among films), against a bar of 11% and 64% for predicting no change", "least_change_taken_as_resolved": "26%"}, "refractive index": {"bar": "missed, with an error in a change of 4.1% among films, against a bar of 3.5% and 19% for predicting no change", "least_change_taken_as_resolved": "7%"}, "dielectric constant κ": {"bar": "missed, with an error in a change of 37% (45% among films), against a bar of 15% and 90% for predicting no change", "least_change_taken_as_resolved": "57%"}, "Tauc gap": {"bar": "missed, with an error in a change of 23%, against a bar of 9% and 39% for predicting no change", "least_change_taken_as_resolved": "26%"}, "mean bond length": {"bar": "missed, with an error in a change of 2.7% among films, against a bar of 2% and 22% for predicting no change", "least_change_taken_as_resolved": "4%"}, "mean coordination number": {"bar": "missed, with an error in a change of 13% (15% among films), against a bar of 10% and 69% for predicting no change", "least_change_taken_as_resolved": "17%"}}}, "density_g_per_cm3": {"mean": 4.892, "standard_error": 0.055, "cells": 6}, "youngs_modulus_gpa": {"mean": 150.99, "standard_error": 3.273, "cells": 6}, "refractive_index": {"mean": 1.789, "standard_error": 0.01, "cells": 4}, "static_dielectric_constant": {"mean": 11.118, "standard_error": 0.339, "cells": 4}, "tauc_gap_ev": {"mean": 5.879, "standard_error": 0.081, "cells": 4}, "mean_coordination": {"mean": 4.965, "standard_error": 0.03, "cells": 6}, "mean_bond_length_angstrom": {"mean": 1.891, "standard_error": 0.005, "cells": 6}, "formation_energy_ev_per_atom": {"mean": -3.345, "standard_error": 0.006, "cells": 6}, "reuss_lower_bound_on_youngs_modulus_gpa": 134.383, "neighbours": {"Al": {"O": {"number": 4.578, "median_distance_angstrom": 1.804}}, "Hf": {"O": {"number": 6.333, "median_distance_angstrom": 2.111}}, "O": {"Al": {"number": 2.215, "median_distance_angstrom": 1.804}, "Hf": {"number": 0.868, "median_distance_angstrom": 2.111}}}, "spectrum": {"note": "Near and below the gap it includes the defect states that so fast a quench leaves.", "photon_energy_ev": [4.9, 5.4, 5.9, 6.4, 6.9, 7.4, 7.9, 8.4, 8.9], "epsilon_2": [0.0, 0.0, 0.026, 0.203, 0.54, 1.203, 1.883, 2.343, 2.516]}, "notes_on_the_results": {"remarks": ["HSE06's highest filled and lowest empty levels at Γ, which may be a defect's, lie 5.68, 5.56, 5.88, 5.64 eV apart in the cells. It puts the six levels on each side of the gap 1.18 eV further apart, on average, than r²SCAN does.", "Tauc's line is fitted to the cells' mean r²SCAN spectrum of independent electrons, raised by that much, where α is 30,000 to 200,000 cm⁻¹. α first reaches 10,000 cm⁻¹ at 6.15 eV and 100,000 cm⁻¹ at 7.00 eV.", "The cells' own indices are 1.798, 1.795, 1.759, 1.803, and those cells' mean density is 4.935 g/cm³."]}, "run_times": ["melt and quench on the learned potential PET-MAD-S 1.6 (with VASP's single points, to correct its pressure), 6 runs (99 to 102 atoms): 4,713 to 5,421 s each on 4 vCPUs (AMD EPYC, Intel Xeon).", "r²SCAN+rVV10 relaxation in VASP, 6 runs (99 to 102 atoms): 201 to 443 s each on 16 vCPUs (AMD EPYC, Intel Xeon).", "r²SCAN response to a field in VASP, 4 runs (99 to 102 atoms): 662 to 1,265 s each on 16 vCPUs (AMD EPYC).", "r²SCAN+rVV10 force constants in VASP, 4 runs (99 to 102 atoms): 501 to 636 s each on 16 vCPUs (AMD EPYC).", "r²SCAN+rVV10 elastic constants in VASP, 6 runs (99 to 102 atoms): 636 to 1,034 s each on 16 vCPUs (AMD EPYC, Intel Xeon).", "HSE06 levels in VASP, 4 runs (99 to 102 atoms): 103 to 195 s each on 16 vCPUs (AMD EPYC, Intel Xeon).", "r²SCAN optical spectrum in VASP, 4 runs (99 to 102 atoms): 310 to 731 s each on 16 vCPUs (AMD EPYC, Intel Xeon)."]}